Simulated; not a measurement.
{"material": "amorphous Al₀.₇La₀.₃O₁.₅ on GaN", "family": "amorphous insulators on GaN and silicon carbide", "design": {"channel": "GaN", "host": "Al", "guest": "La", "share": 0.3, "nitrogen": 0}, "what": "one periodic stack of amorphous Al₀.₇La₀.₃O₁.₅ and GaN(0001), with two interfaces", "formula": "Al32Ga120La14H18N120O78", "method": "Quenched from the melt with the learned potential PET-MAD, and partly relaxed in r²SCAN with the channel's inner planes held. The barriers use this stack's line-up, HSE06 edges for the channel, and dielectric-dependent PBE0 edges for the vibrating glass. The channel is two mirrored halves, whose backs are capped with hydrogen and face each other across a gap.", "check_against_measurements": {"summary": "Barriers for holes were compared with 18 photoemission values from three groups, mostly of simple oxides on GaN. A change of insulator within one group's values was 0.63 eV off, against 1.03 eV for predicting no change, but among the metal oxides alone it was hardly better than predicting no change. Barriers for electrons failed the same check (1.6 eV off, no better than no change), and oxynitrides, the interface's own dipole and the other properties are unchecked.", "properties": {"barrier for holes": {"bar": "missed, with an error in a change of 0.63 eV, where 0.5 was allowed and predicting no change gives 1.03", "least_change_taken_as_resolved": "0.65 eV"}}, "failed": {"barrier for electrons": "an error in a change of 1.63 eV, against a bar of 0.50 and 1.60 for predicting no change"}}, "known_limit": "Against 12 measured cases on GaN and SiC, ten of this method's conduction edges were within about 0.8 eV, as often high as low. MgO's was about 3 eV too low, and that of an oxide of Al and Ti 1.5 eV too high. So a change in the barrier for electrons between insulators was no better than predicting none.", "caveats": ["By our own rule, a cell is partly crystallised if its cations' strongest Bragg peak is over half a perfect crystal's. Glassy ones have 0.15 to 0.4 of it, and some lie between.", "The hybrid's gaps of these glasses can miss those of real films by about 2 eV either way. Silica's is 9.9 eV against a measured 8.9 (Afanas'ev and Stesmans, 2000), and MgO's barriers on GaN are 2.3 eV for holes and 0.1 for electrons, against a measured 1.2 and 2.8 (Supardan and colleagues, 2019)."], "against_photoemission": "This very pair wasn't compared. In the check's Al₂O₃ on GaN, the insulator's conduction edge over the channel's valence edge is 0.13 eV above the median of 3 series of measurements (whose values span 0.8 eV), and the barrier for holes is within 0.1 eV of the median of 2 series of measurements (whose values span 0.8 eV). This design may miss by another amount.", "quench_ps": 13.8, "partly_crystallised": false, "strongest_bragg_peak_of_the_cations": 0.177, "barriers_ev": {"electrons": 2.352, "holes": 0.979}, "r2scan_gap_at_one_k_point_ev": 2.421, "largest_force_left_ev_angstrom": 0.053, "structure_from_learned_potential": {"lattice_angstrom": [[9.567, 5.524, 0.0], [-9.567, 5.524, 0.0], [0.0, 0.0, 46.536]], "sites_fractional": [["Ga", 0.0118, 0.5044, 0.6], ["Ga", 0.166, 0.8303, 0.6053], ["Ga", 0.0011, 0.0034, 0.6024], ["Ga", 0.1629, 0.3292, 0.601], ["Ga", 0.3381, 0.663, 0.6057], ["Ga", 0.3363, 0.1639, 0.6014], ["Ga", 0.4926, 0.4907, 0.6023], ["Ga", 0.6658, 0.8318, 0.6025], ["Ga", 0.499, 0.9989, 0.6017], ["Ga", 0.675, 0.3402, 0.605], ["Ga", 0.8332, 0.6689, 0.6013], ["Ga", 0.8306, 0.1697, 0.6009], ["N", 0.1772, 0.6733, 0.5896], ["N", 0.3292, 0.9947, 0.5889], ["N", 0.169, 0.1656, 0.5885], ["N", 0.3295, 0.4964, 0.5885], ["N", 0.4994, 0.8306, 0.5896], ["N", 0.5057, 0.3312, 0.5894], ["N", 0.6608, 0.6611, 0.5891], ["N", 0.8317, 0.0012, 0.5887], ["N", 0.6644, 0.1702, 0.5892], ["N", 0.8407, 0.5044, 0.5891], ["N", 0.0032, 0.8358, 0.5899], ["N", 0.0, 0.3321, 0.5873], ["Ga", 0.1695, 0.669, 0.5474], ["Ga", 0.3321, 0.9986, 0.5471], ["Ga", 0.1669, 0.1664, 0.5467], ["Ga", 0.3329, 0.5002, 0.547], ["Ga", 0.4994, 0.8322, 0.5475], ["Ga", 0.5014, 0.3332, 0.5472], ["Ga", 0.6655, 0.6659, 0.5471], ["Ga", 0.8329, 0.9999, 0.5469], ["Ga", 0.6661, 0.1677, 0.5471], ["Ga", 0.8337, 0.5, 0.5471], ["Ga", 0.0015, 0.834, 0.5474], ["Ga", 0.0002, 0.333, 0.546], ["N", 0.0, 0.5, 0.5334], ["N", 0.1667, 0.8333, 0.5334], ["N", 0.0, 0.0, 0.5334], ["N", 0.1667, 0.3333, 0.5334], ["N", 0.3333, 0.6667, 0.5334], ["N", 0.3333, 0.1667, 0.5334], ["N", 0.5, 0.5, 0.5334], ["N", 0.6667, 0.8333, 0.5334], ["N", 0.5, 0.0, 0.5334], ["N", 0.6667, 0.3333, 0.5334], ["N", 0.8333, 0.6667, 0.5334], ["N", 0.8333, 0.1667, 0.5334], ["Ga", 0.0, 0.5, 0.4913], ["Ga", 0.1667, 0.8333, 0.4913], ["Ga", 0.0, 0.0, 0.4913], ["Ga", 0.1667, 0.3333, 0.4913], ["Ga", 0.3333, 0.6667, 0.4913], ["Ga", 0.3333, 0.1667, 0.4913], ["Ga", 0.5, 0.5, 0.4913], ["Ga", 0.6667, 0.8333, 0.4913], ["Ga", 0.5, 0.0, 0.4913], ["Ga", 0.6667, 0.3333, 0.4913], ["Ga", 0.8333, 0.6667, 0.4913], ["Ga", 0.8333, 0.1667, 0.4913], ["N", 0.1667, 0.6667, 0.4775], ["N", 0.3333, 1.0, 0.4775], ["N", 0.1667, 0.1667, 0.4775], ["N", 0.3333, 0.5, 0.4775], ["N", 0.5, 0.8333, 0.4775], ["N", 0.5, 0.3333, 0.4775], ["N", 0.6667, 0.6667, 0.4775], ["N", 0.8333, 1.0, 0.4775], ["N", 0.6667, 0.1667, 0.4775], ["N", 0.8333, 0.5, 0.4775], ["N", 0.0, 0.8333, 0.4775], ["N", 1.0, 0.3333, 0.4775], ["Ga", 0.1667, 0.6667, 0.4355], ["Ga", 0.3333, 1.0, 0.4355], ["Ga", 0.1667, 0.1667, 0.4355], ["Ga", 0.3333, 0.5, 0.4355], ["Ga", 0.5, 0.8333, 0.4355], ["Ga", 0.5, 0.3333, 0.4355], ["Ga", 0.6667, 0.6667, 0.4355], ["Ga", 0.8333, 1.0, 0.4355], ["Ga", 0.6667, 0.1667, 0.4355], ["Ga", 0.8333, 0.5, 0.4355], ["Ga", 0.0, 0.8333, 0.4355], ["Ga", 1.0, 0.3333, 0.4355], ["N", 0.0, 0.5, 0.4217], ["N", 0.1667, 0.8333, 0.4217], ["N", 0.0, 0.0, 0.4217], ["N", 0.1667, 0.3333, 0.4217], ["N", 0.3333, 0.6667, 0.4217], ["N", 0.3333, 0.1667, 0.4217], ["N", 0.5, 0.5, 0.4217], ["N", 0.6667, 0.8333, 0.4217], ["N", 0.5, 0.0, 0.4217], ["N", 0.6667, 0.3333, 0.4217], ["N", 0.8333, 0.6667, 0.4217], ["N", 0.8333, 0.1667, 0.4217], ["Ga", 0.0, 0.5, 0.3797], ["Ga", 0.1667, 0.8333, 0.3797], ["Ga", 0.0, 0.0, 0.3797], ["Ga", 0.1667, 0.3333, 0.3797], ["Ga", 0.3333, 0.6667, 0.3797], ["Ga", 0.3333, 0.1667, 0.3797], ["Ga", 0.5, 0.5, 0.3797], ["Ga", 0.6667, 0.8333, 0.3797], ["Ga", 0.5, 0.0, 0.3797], ["Ga", 0.6667, 0.3333, 0.3797], ["Ga", 0.8333, 0.6667, 0.3797], ["Ga", 0.8333, 0.1667, 0.3797], ["N", 0.1667, 0.6667, 0.3659], ["N", 0.3333, 1.0, 0.3659], ["N", 0.1667, 0.1667, 0.3659], ["N", 0.3333, 0.5, 0.3659], ["N", 0.5, 0.8333, 0.3659], ["N", 0.5, 0.3333, 0.3659], ["N", 0.6667, 0.6667, 0.3659], ["N", 0.8333, 1.0, 0.3659], ["N", 0.6667, 0.1667, 0.3659], ["N", 0.8333, 0.5, 0.3659], ["N", 0.0, 0.8333, 0.3659], ["N", 1.0, 0.3333, 0.3659], ["H", 0.3333, 1.0, 0.344], ["H", 0.1667, 0.1667, 0.344], ["H", 0.3333, 0.5, 0.344], ["H", 0.5, 0.8333, 0.344], ["H", 0.6667, 0.6667, 0.344], ["H", 0.6667, 0.1667, 0.344], ["H", 0.8333, 0.5, 0.344], ["H", 0.0, 0.8333, 0.344], ["H", 1.0, 0.3333, 0.344], ["Ga", 0.9975, 0.502, 0.0003], ["Ga", 0.1604, 0.8319, 0.0017], ["Ga", 0.0019, 0.0077, 0.9991], ["Ga", 0.1686, 0.3359, 0.9994], ["Ga", 0.3309, 0.6661, 0.0029], ["Ga", 0.3311, 0.1657, 0.0033], ["Ga", 0.5029, 0.5033, 0.0002], ["Ga", 0.6709, 0.836, 0.9979], ["Ga", 0.4937, 0.9936, 0.001], ["Ga", 0.6648, 0.3313, 0.9966], ["Ga", 0.8308, 0.6694, 0.0018], ["Ga", 0.831, 0.1697, 0.0018], ["N", 0.164, 0.6665, 0.015], ["N", 0.3291, 0.9967, 0.0151], ["N", 0.1646, 0.1705, 0.0145], ["N", 0.3331, 0.4994, 0.014], ["N", 0.5031, 0.8314, 0.0135], ["N", 0.5016, 0.3354, 0.013], ["N", 0.6657, 0.6705, 0.0141], ["N", 0.8338, 0.002, 0.0135], ["N", 0.6605, 0.1645, 0.0134], ["N", 0.8281, 0.4983, 0.0136], ["N", 0.9987, 0.8403, 0.0138], ["N", 0.0026, 0.337, 0.0131], ["Ga", 0.1659, 0.6664, 0.0566], ["Ga", 0.3329, 0.9991, 0.0566], ["Ga", 0.1656, 0.167, 0.0562], ["Ga", 0.3333, 0.4992, 0.0561], ["Ga", 0.5017, 0.8335, 0.0558], ["Ga", 0.5018, 0.3344, 0.0555], ["Ga", 0.6664, 0.6677, 0.0559], ["Ga", 0.8333, 0.9995, 0.0556], ["Ga", 0.6656, 0.167, 0.0556], ["Ga", 0.832, 0.4989, 0.0555], ["Ga", 0.0001, 0.8349, 0.056], ["Ga", 0.0011, 0.3343, 0.0557], ["N", 0.0, 0.5, 0.0696], ["N", 0.1667, 0.8333, 0.0696], ["N", 0.0, 0.0, 0.0696], ["N", 0.1667, 0.3333, 0.0696], ["N", 0.3333, 0.6667, 0.0696], ["N", 0.3333, 0.1667, 0.0696], ["N", 0.5, 0.5, 0.0696], ["N", 0.6667, 0.8333, 0.0696], ["N", 0.5, 0.0, 0.0696], ["N", 0.6667, 0.3333, 0.0696], ["N", 0.8333, 0.6667, 0.0696], ["N", 0.8333, 0.1667, 0.0696], ["Ga", 0.0, 0.5, 0.1116], ["Ga", 0.1667, 0.8333, 0.1116], ["Ga", 0.0, 0.0, 0.1116], ["Ga", 0.1667, 0.3333, 0.1116], ["Ga", 0.3333, 0.6667, 0.1116], ["Ga", 0.3333, 0.1667, 0.1116], ["Ga", 0.5, 0.5, 0.1116], ["Ga", 0.6667, 0.8333, 0.1116], ["Ga", 0.5, 0.0, 0.1116], ["Ga", 0.6667, 0.3333, 0.1116], ["Ga", 0.8333, 0.6667, 0.1116], ["Ga", 0.8333, 0.1667, 0.1116], ["N", 0.1667, 0.6667, 0.1254], ["N", 0.3333, 1.0, 0.1254], ["N", 0.1667, 0.1667, 0.1254], ["N", 0.3333, 0.5, 0.1254], ["N", 0.5, 0.8333, 0.1254], ["N", 0.5, 0.3333, 0.1254], ["N", 0.6667, 0.6667, 0.1254], ["N", 0.8333, 1.0, 0.1254], ["N", 0.6667, 0.1667, 0.1254], ["N", 0.8333, 0.5, 0.1254], ["N", 0.0, 0.8333, 0.1254], ["N", 1.0, 0.3333, 0.1254], ["Ga", 0.1667, 0.6667, 0.1674], ["Ga", 0.3333, 1.0, 0.1674], ["Ga", 0.1667, 0.1667, 0.1674], ["Ga", 0.3333, 0.5, 0.1674], ["Ga", 0.5, 0.8333, 0.1674], ["Ga", 0.5, 0.3333, 0.1674], ["Ga", 0.6667, 0.6667, 0.1674], ["Ga", 0.8333, 1.0, 0.1674], ["Ga", 0.6667, 0.1667, 0.1674], ["Ga", 0.8333, 0.5, 0.1674], ["Ga", 0.0, 0.8333, 0.1674], ["Ga", 1.0, 0.3333, 0.1674], ["N", 0.0, 0.5, 0.1812], ["N", 0.1667, 0.8333, 0.1812], ["N", 0.0, 0.0, 0.1812], ["N", 0.1667, 0.3333, 0.1812], ["N", 0.3333, 0.6667, 0.1812], ["N", 0.3333, 0.1667, 0.1812], ["N", 0.5, 0.5, 0.1812], ["N", 0.6667, 0.8333, 0.1812], ["N", 0.5, 0.0, 0.1812], ["N", 0.6667, 0.3333, 0.1812], ["N", 0.8333, 0.6667, 0.1812], ["N", 0.8333, 0.1667, 0.1812], ["Ga", 0.0, 0.5, 0.2232], ["Ga", 0.1667, 0.8333, 0.2232], ["Ga", 0.0, 0.0, 0.2232], ["Ga", 0.1667, 0.3333, 0.2232], ["Ga", 0.3333, 0.6667, 0.2232], ["Ga", 0.3333, 0.1667, 0.2232], ["Ga", 0.5, 0.5, 0.2232], ["Ga", 0.6667, 0.8333, 0.2232], ["Ga", 0.5, 0.0, 0.2232], ["Ga", 0.6667, 0.3333, 0.2232], ["Ga", 0.8333, 0.6667, 0.2232], ["Ga", 0.8333, 0.1667, 0.2232], ["N", 0.1667, 0.6667, 0.237], ["N", 0.3333, 1.0, 0.237], ["N", 0.1667, 0.1667, 0.237], ["N", 0.3333, 0.5, 0.237], ["N", 0.5, 0.8333, 0.237], ["N", 0.5, 0.3333, 0.237], ["N", 0.6667, 0.6667, 0.237], ["N", 0.8333, 1.0, 0.237], ["N", 0.6667, 0.1667, 0.237], ["N", 0.8333, 0.5, 0.237], ["N", 0.0, 0.8333, 0.237], ["N", 1.0, 0.3333, 0.237], ["H", 0.3333, 1.0, 0.2589], ["H", 0.1667, 0.1667, 0.2589], ["H", 0.3333, 0.5, 0.2589], ["H", 0.5, 0.8333, 0.2589], ["H", 0.6667, 0.6667, 0.2589], ["H", 0.6667, 0.1667, 0.2589], ["H", 0.8333, 0.5, 0.2589], ["H", 0.0, 0.8333, 0.2589], ["H", 1.0, 0.3333, 0.2589], ["O", 0.4803, 0.9972, 0.6405], ["Al", 0.8924, 0.3906, 0.6571], ["La", 0.4576, 0.1303, 0.9333], ["O", 0.6003, 0.1562, 0.7863], ["O", 0.8338, 0.1709, 0.9626], ["La", 0.8608, 0.3355, 0.9267], ["Al", 0.0936, 0.7048, 0.6784], ["O", 0.0143, 0.0611, 0.9581], ["O", 0.3479, 0.273, 0.8502], ["O", 0.1349, 0.7848, 0.9621], ["Al", 0.4386, 0.6851, 0.882], ["Al", 0.8717, 0.8319, 0.7692], ["La", 0.5997, 0.9474, 0.6799], ["O", 0.7653, 0.838, 0.7415], ["O", 0.1004, 0.8166, 0.7058], ["Al", 0.1185, 0.2662, 0.7659], ["Al", 0.9627, 0.1737, 0.6596], ["O", 0.7337, 0.3939, 0.6443], ["Al", 0.3488, 0.5248, 0.9474], ["O", 0.4878, 0.1925, 0.7346], ["Al", 0.2363, 0.1779, 0.8217], ["O", 0.2253, 0.4432, 0.7529], ["O", 0.6185, 0.7469, 0.8786], ["O", 0.1412, 0.2943, 0.6415], ["O", 0.4131, 0.5957, 0.9143], ["O", 0.8279, 0.6951, 0.6404], ["O", 0.0521, 0.5043, 0.6388], ["O", 0.5383, 0.7226, 0.694], ["O", 0.2873, 0.6828, 0.8009], ["O", 0.3263, 0.1495, 0.6414], ["Al", 0.28, 0.846, 0.8783], ["O", 0.9331, 0.7661, 0.8491], ["O", 0.3477, 0.625, 0.6448], ["O", 0.5692, 0.9751, 0.7312], ["O", 0.846, 0.0075, 0.8527], ["O", 0.7708, 0.2898, 0.8533], ["O", 0.573, 0.9338, 0.8139], ["Al", 0.3374, 0.0027, 0.6571], ["O", 0.2827, 0.8447, 0.915], ["Al", 0.2929, 0.795, 0.949], ["Al", 0.9578, 0.0833, 0.8205], ["O", 0.7851, 0.3972, 0.7498], ["O", 0.178, 0.8349, 0.6474], ["O", 0.3072, 0.65, 0.9623], ["Al", 0.6718, 0.7008, 0.7122], ["O", 0.4974, 0.1742, 0.883], ["La", 0.3999, 0.6664, 0.7618], ["O", 0.1279, 0.2265, 0.8022], ["O", 0.037, 0.8824, 0.7569], ["O", 0.1708, 0.7231, 0.8524], ["Al", 0.4702, 0.5789, 0.6677], ["Al", 0.2166, 0.6126, 0.8338], ["O", 0.8305, 0.783, 0.6908], ["Al", 0.3319, 0.1645, 0.8788], ["La", 0.9135, 0.5645, 0.8651], ["Al", 0.7606, 0.5539, 0.6658], ["O", 0.5568, 0.572, 0.739], ["O", 0.4362, 0.8425, 0.8724], ["Al", 0.1219, 0.7985, 0.7427], ["O", 0.083, 0.0445, 0.8371], ["Al", 0.8293, 0.8526, 0.657], ["O", 0.3036, 0.8871, 0.7512], ["O", 0.8399, 0.6851, 0.9627], ["Al", 0.4333, 0.0154, 0.7275], ["La", 0.0275, 0.0009, 0.7125], ["O", 0.9113, 0.5486, 0.6797], ["Al", 0.8751, 0.5383, 0.7745], ["La", 0.5755, 0.3153, 0.8311], ["La", 0.7313, 0.0441, 0.771], ["La", 0.6541, 0.0335, 0.8572], ["Al", 0.6127, 0.5598, 0.7735], ["O", 0.3002, 0.1415, 0.9649], ["O", 0.395, 0.9925, 0.6911], ["O", 0.2121, 0.3494, 0.9575], ["La", 0.6846, 0.6774, 0.9253], ["O", 0.0756, 0.2444, 0.878], ["O", 0.0383, 0.6275, 0.7566], ["O", 0.972, 0.01, 0.6417], ["O", 0.4446, 0.4419, 0.6405], ["La", 0.372, 0.9427, 0.8012], ["O", 0.8617, 0.9356, 0.7965], ["Al", 0.6114, 0.2798, 0.7616], ["O", 0.1742, 0.6111, 0.6913], ["O", 0.8691, 0.1785, 0.8118], ["La", 0.01, 0.4311, 0.7276], ["O", 0.038, 0.4664, 0.8966], ["O", 0.2261, 0.177, 0.6884], ["O", 0.2798, 0.1897, 0.9127], ["O", 0.5048, 0.5377, 0.9612], ["O", 0.799, 0.6499, 0.7786], ["O", 0.3435, 0.1237, 0.8063], ["O", 0.546, 0.6414, 0.7946], ["O", 0.863, 0.4596, 0.8073], ["La", 0.3752, 0.33, 0.7239], ["O", 0.8559, 0.0403, 0.6844], ["Al", 0.0535, 0.9224, 0.8643], ["O", 0.9528, 0.2224, 0.7519], ["Al", 0.8912, 0.3346, 0.8243], ["O", 0.6134, 0.5414, 0.6842], ["O", 0.7147, 0.8639, 0.9577], ["O", 0.6525, 0.3033, 0.957], ["O", 0.6704, 0.8288, 0.6423], ["O", 0.6847, 0.5243, 0.8506], ["Al", 0.9441, 0.0768, 0.8852], ["Al", 0.8441, 0.0338, 0.9462], ["Al", 0.1907, 0.1819, 0.9446], ["O", 0.4397, 0.9469, 0.9629], ["O", 0.2349, 0.9777, 0.8701], ["O", 0.8266, 0.0808, 0.9107], ["O", 0.2968, 0.5579, 0.8608], ["O", 0.9751, 0.5067, 0.9609], ["O", 0.8793, 0.5976, 0.9139], ["Al", 0.2902, 0.2873, 0.6579], ["O", 0.9975, 0.338, 0.6806], ["O", 0.1799, 0.176, 0.7457], ["La", 0.7157, 0.738, 0.8356], ["O", 0.3071, 0.4425, 0.6833], ["Al", 0.1863, 0.4963, 0.6653], ["Al", 0.9663, 0.6535, 0.9472], ["Al", 0.125, 0.4146, 0.8727], ["O", 0.561, 0.3874, 0.7803], ["O", 0.8404, 0.2087, 0.6402], ["O", 0.9842, 0.9504, 0.8956], ["O", 0.0622, 0.4441, 0.8379]]}, "structure_after_r2scan": {"lattice_angstrom": [[9.567, 5.524, 0.0], [-9.567, 5.524, 0.0], [0.0, 0.0, 46.536]], "sites_fractional": [["Ga", 0.0126, 0.5033, 0.6002], ["Ga", 0.1671, 0.8293, 0.6056], ["Ga", 0.001, 0.002, 0.6031], ["Ga", 0.1633, 0.3276, 0.6013], ["Ga", 0.3381, 0.6613, 0.6059], ["Ga", 0.3368, 0.1624, 0.6019], ["Ga", 0.493, 0.4895, 0.6026], ["Ga", 0.6659, 0.8304, 0.6029], ["Ga", 0.4998, 0.9976, 0.6023], ["Ga", 0.6749, 0.3378, 0.605], ["Ga", 0.8334, 0.6663, 0.6013], ["Ga", 0.8317, 0.1688, 0.6012], ["N", 0.1777, 0.6723, 0.5896], ["N", 0.3302, 0.9937, 0.5891], ["N", 0.1692, 0.1636, 0.5887], ["N", 0.33, 0.4949, 0.5886], ["N", 0.4998, 0.8294, 0.5898], ["N", 0.5059, 0.3299, 0.5895], ["N", 0.6617, 0.6601, 0.5891], ["N", 0.8323, 0.0002, 0.589], ["N", 0.6652, 0.1685, 0.5893], ["N", 0.841, 0.5024, 0.5891], ["N", 0.0034, 0.8346, 0.5902], ["N", 0.0009, 0.3311, 0.5873], ["Ga", 0.1697, 0.669, 0.5476], ["Ga", 0.3322, 0.9985, 0.5474], ["Ga", 0.1669, 0.1662, 0.547], ["Ga", 0.3328, 0.5, 0.5472], ["Ga", 0.4994, 0.8321, 0.5477], ["Ga", 0.5014, 0.333, 0.5474], ["Ga", 0.6654, 0.6657, 0.5472], ["Ga", 0.833, 0.9999, 0.5472], ["Ga", 0.6661, 0.1674, 0.5473], ["Ga", 0.8338, 0.4998, 0.5471], ["Ga", 0.0016, 0.8341, 0.5477], ["Ga", 0.0003, 0.3329, 0.5462], ["N", 0.0, 0.5, 0.5334], ["N", 0.1667, 0.8333, 0.5334], ["N", 0.0, 0.0, 0.5334], ["N", 0.1667, 0.3333, 0.5334], ["N", 0.3333, 0.6667, 0.5334], ["N", 0.3333, 0.1667, 0.5334], ["N", 0.5, 0.5, 0.5334], ["N", 0.6667, 0.8333, 0.5334], ["N", 0.5, 0.0, 0.5334], ["N", 0.6667, 0.3333, 0.5334], ["N", 0.8333, 0.6667, 0.5334], ["N", 0.8333, 0.1667, 0.5334], ["Ga", 0.0, 0.5, 0.4913], ["Ga", 0.1667, 0.8333, 0.4913], ["Ga", 0.0, 0.0, 0.4913], ["Ga", 0.1667, 0.3333, 0.4913], ["Ga", 0.3333, 0.6667, 0.4913], ["Ga", 0.3333, 0.1667, 0.4913], ["Ga", 0.5, 0.5, 0.4913], ["Ga", 0.6667, 0.8333, 0.4913], ["Ga", 0.5, 0.0, 0.4913], ["Ga", 0.6667, 0.3333, 0.4913], ["Ga", 0.8333, 0.6667, 0.4913], ["Ga", 0.8333, 0.1667, 0.4913], ["N", 0.1667, 0.6667, 0.4775], ["N", 0.3333, 1.0, 0.4775], ["N", 0.1667, 0.1667, 0.4775], ["N", 0.3333, 0.5, 0.4775], ["N", 0.5, 0.8333, 0.4775], ["N", 0.5, 0.3333, 0.4775], ["N", 0.6667, 0.6667, 0.4775], ["N", 0.8333, 1.0, 0.4775], ["N", 0.6667, 0.1667, 0.4775], ["N", 0.8333, 0.5, 0.4775], ["N", 0.0, 0.8333, 0.4775], ["N", 1.0, 0.3333, 0.4775], ["Ga", 0.1667, 0.6667, 0.4355], ["Ga", 0.3333, 1.0, 0.4355], ["Ga", 0.1667, 0.1667, 0.4355], ["Ga", 0.3333, 0.5, 0.4355], ["Ga", 0.5, 0.8333, 0.4355], ["Ga", 0.5, 0.3333, 0.4355], ["Ga", 0.6667, 0.6667, 0.4355], ["Ga", 0.8333, 1.0, 0.4355], ["Ga", 0.6667, 0.1667, 0.4355], ["Ga", 0.8333, 0.5, 0.4355], ["Ga", 0.0, 0.8333, 0.4355], ["Ga", 1.0, 0.3333, 0.4355], ["N", 0.0, 0.5, 0.4217], ["N", 0.1667, 0.8333, 0.4217], ["N", 0.0, 0.0, 0.4217], ["N", 0.1667, 0.3333, 0.4217], ["N", 0.3333, 0.6667, 0.4217], ["N", 0.3333, 0.1667, 0.4217], ["N", 0.5, 0.5, 0.4217], ["N", 0.6667, 0.8333, 0.4217], ["N", 0.5, 0.0, 0.4217], ["N", 0.6667, 0.3333, 0.4217], ["N", 0.8333, 0.6667, 0.4217], ["N", 0.8333, 0.1667, 0.4217], ["Ga", 0.0, 0.5, 0.3797], ["Ga", 0.1667, 0.8333, 0.3797], ["Ga", 0.0, 0.0, 0.3797], ["Ga", 0.1667, 0.3333, 0.3797], ["Ga", 0.3333, 0.6667, 0.3797], ["Ga", 0.3333, 0.1667, 0.3797], ["Ga", 0.5, 0.5, 0.3797], ["Ga", 0.6667, 0.8333, 0.3797], ["Ga", 0.5, 0.0, 0.3797], ["Ga", 0.6667, 0.3333, 0.3797], ["Ga", 0.8333, 0.6667, 0.3797], ["Ga", 0.8333, 0.1667, 0.3797], ["N", 0.1667, 0.6667, 0.3659], ["N", 0.3333, 1.0, 0.3659], ["N", 0.1667, 0.1667, 0.3659], ["N", 0.3333, 0.5, 0.3659], ["N", 0.5, 0.8333, 0.3659], ["N", 0.5, 0.3333, 0.3659], ["N", 0.6667, 0.6667, 0.3659], ["N", 0.8333, 1.0, 0.3659], ["N", 0.6667, 0.1667, 0.3659], ["N", 0.8333, 0.5, 0.3659], ["N", 0.0, 0.8333, 0.3659], ["N", 1.0, 0.3333, 0.3659], ["H", 0.3333, 1.0, 0.344], ["H", 0.1667, 0.1667, 0.344], ["H", 0.3333, 0.5, 0.344], ["H", 0.5, 0.8333, 0.344], ["H", 0.6667, 0.6667, 0.344], ["H", 0.6667, 0.1667, 0.344], ["H", 0.8333, 0.5, 0.344], ["H", 0.0, 0.8333, 0.344], ["H", 1.0, 0.3333, 0.344], ["Ga", 0.9982, 0.5037, 0.9996], ["Ga", 0.1606, 0.8335, 0.0015], ["Ga", 0.0016, 0.0088, 0.999], ["Ga", 0.1684, 0.3361, 0.9994], ["Ga", 0.3303, 0.6658, 0.0026], ["Ga", 0.3297, 0.1658, 0.0034], ["Ga", 0.5031, 0.5039, 0.0003], ["Ga", 0.6719, 0.8368, 0.9974], ["Ga", 0.491, 0.9912, 0.9991], ["Ga", 0.6658, 0.3336, 0.9975], ["Ga", 0.8324, 0.6708, 0.001], ["Ga", 0.8303, 0.1702, 0.0014], ["N", 0.1643, 0.6675, 0.015], ["N", 0.3302, 0.9972, 0.0148], ["N", 0.164, 0.1711, 0.0148], ["N", 0.333, 0.4999, 0.0142], ["N", 0.503, 0.8321, 0.0129], ["N", 0.5008, 0.3355, 0.0133], ["N", 0.6671, 0.6715, 0.0139], ["N", 0.8336, 0.0029, 0.0135], ["N", 0.6583, 0.1629, 0.013], ["N", 0.8297, 0.5001, 0.0137], ["N", 0.999, 0.8415, 0.0139], ["N", 0.0021, 0.338, 0.0129], ["Ga", 0.1658, 0.6664, 0.0563], ["Ga", 0.3333, 0.999, 0.0562], ["Ga", 0.1653, 0.1671, 0.0562], ["Ga", 0.3332, 0.4993, 0.056], ["Ga", 0.5018, 0.834, 0.0553], ["Ga", 0.5015, 0.3344, 0.0555], ["Ga", 0.6668, 0.668, 0.0556], ["Ga", 0.8333, 0.9997, 0.0554], ["Ga", 0.6647, 0.1662, 0.0552], ["Ga", 0.8324, 0.4995, 0.0554], ["Ga", 1.0, 0.835, 0.0558], ["Ga", 0.001, 0.3345, 0.0554], ["N", 0.0, 0.5, 0.0696], ["N", 0.1667, 0.8333, 0.0696], ["N", 0.0, 0.0, 0.0696], ["N", 0.1667, 0.3333, 0.0696], ["N", 0.3333, 0.6667, 0.0696], ["N", 0.3333, 0.1667, 0.0696], ["N", 0.5, 0.5, 0.0696], ["N", 0.6667, 0.8333, 0.0696], ["N", 0.5, 0.0, 0.0696], ["N", 0.6667, 0.3333, 0.0696], ["N", 0.8333, 0.6667, 0.0696], ["N", 0.8333, 0.1667, 0.0696], ["Ga", 0.0, 0.5, 0.1116], ["Ga", 0.1667, 0.8333, 0.1116], ["Ga", 0.0, 0.0, 0.1116], ["Ga", 0.1667, 0.3333, 0.1116], ["Ga", 0.3333, 0.6667, 0.1116], ["Ga", 0.3333, 0.1667, 0.1116], ["Ga", 0.5, 0.5, 0.1116], ["Ga", 0.6667, 0.8333, 0.1116], ["Ga", 0.5, 0.0, 0.1116], ["Ga", 0.6667, 0.3333, 0.1116], ["Ga", 0.8333, 0.6667, 0.1116], ["Ga", 0.8333, 0.1667, 0.1116], ["N", 0.1667, 0.6667, 0.1254], ["N", 0.3333, 1.0, 0.1254], ["N", 0.1667, 0.1667, 0.1254], ["N", 0.3333, 0.5, 0.1254], ["N", 0.5, 0.8333, 0.1254], ["N", 0.5, 0.3333, 0.1254], ["N", 0.6667, 0.6667, 0.1254], ["N", 0.8333, 1.0, 0.1254], ["N", 0.6667, 0.1667, 0.1254], ["N", 0.8333, 0.5, 0.1254], ["N", 0.0, 0.8333, 0.1254], ["N", 1.0, 0.3333, 0.1254], ["Ga", 0.1667, 0.6667, 0.1674], ["Ga", 0.3333, 1.0, 0.1674], ["Ga", 0.1667, 0.1667, 0.1674], ["Ga", 0.3333, 0.5, 0.1674], ["Ga", 0.5, 0.8333, 0.1674], ["Ga", 0.5, 0.3333, 0.1674], ["Ga", 0.6667, 0.6667, 0.1674], ["Ga", 0.8333, 1.0, 0.1674], ["Ga", 0.6667, 0.1667, 0.1674], ["Ga", 0.8333, 0.5, 0.1674], ["Ga", 0.0, 0.8333, 0.1674], ["Ga", 1.0, 0.3333, 0.1674], ["N", 0.0, 0.5, 0.1812], ["N", 0.1667, 0.8333, 0.1812], ["N", 0.0, 0.0, 0.1812], ["N", 0.1667, 0.3333, 0.1812], ["N", 0.3333, 0.6667, 0.1812], ["N", 0.3333, 0.1667, 0.1812], ["N", 0.5, 0.5, 0.1812], ["N", 0.6667, 0.8333, 0.1812], ["N", 0.5, 0.0, 0.1812], ["N", 0.6667, 0.3333, 0.1812], ["N", 0.8333, 0.6667, 0.1812], ["N", 0.8333, 0.1667, 0.1812], ["Ga", 0.0, 0.5, 0.2232], ["Ga", 0.1667, 0.8333, 0.2232], ["Ga", 0.0, 0.0, 0.2232], ["Ga", 0.1667, 0.3333, 0.2232], ["Ga", 0.3333, 0.6667, 0.2232], ["Ga", 0.3333, 0.1667, 0.2232], ["Ga", 0.5, 0.5, 0.2232], ["Ga", 0.6667, 0.8333, 0.2232], ["Ga", 0.5, 0.0, 0.2232], ["Ga", 0.6667, 0.3333, 0.2232], ["Ga", 0.8333, 0.6667, 0.2232], ["Ga", 0.8333, 0.1667, 0.2232], ["N", 0.1667, 0.6667, 0.237], ["N", 0.3333, 1.0, 0.237], ["N", 0.1667, 0.1667, 0.237], ["N", 0.3333, 0.5, 0.237], ["N", 0.5, 0.8333, 0.237], ["N", 0.5, 0.3333, 0.237], ["N", 0.6667, 0.6667, 0.237], ["N", 0.8333, 1.0, 0.237], ["N", 0.6667, 0.1667, 0.237], ["N", 0.8333, 0.5, 0.237], ["N", 0.0, 0.8333, 0.237], ["N", 1.0, 0.3333, 0.237], ["H", 0.3333, 1.0, 0.2589], ["H", 0.1667, 0.1667, 0.2589], ["H", 0.3333, 0.5, 0.2589], ["H", 0.5, 0.8333, 0.2589], ["H", 0.6667, 0.6667, 0.2589], ["H", 0.6667, 0.1667, 0.2589], ["H", 0.8333, 0.5, 0.2589], ["H", 0.0, 0.8333, 0.2589], ["H", 1.0, 0.3333, 0.2589], ["O", 0.4829, 0.9963, 0.641], ["Al", 0.8954, 0.3895, 0.6573], ["La", 0.4652, 0.1464, 0.9348], ["O", 0.6043, 0.1517, 0.7873], ["O", 0.8301, 0.1703, 0.9624], ["La", 0.8597, 0.3388, 0.9258], ["Al", 0.0932, 0.7031, 0.6788], ["O", 0.0123, 0.0638, 0.9587], ["O", 0.3534, 0.2742, 0.8512], ["O", 0.1347, 0.7893, 0.9625], ["Al", 0.4397, 0.6907, 0.8839], ["Al", 0.8719, 0.8272, 0.77], ["La", 0.6045, 0.9474, 0.6811], ["O", 0.7632, 0.832, 0.7427], ["O", 0.0991, 0.8156, 0.7058], ["Al", 0.1227, 0.2629, 0.7667], ["Al", 0.9643, 0.1738, 0.6603], ["O", 0.7334, 0.3885, 0.6443], ["Al", 0.3481, 0.5223, 0.9474], ["O", 0.4905, 0.1879, 0.7353], ["Al", 0.2407, 0.1746, 0.823], ["O", 0.2274, 0.4387, 0.7532], ["O", 0.6193, 0.7504, 0.8798], ["O", 0.1407, 0.2888, 0.6414], ["O", 0.4135, 0.5911, 0.9145], ["O", 0.8276, 0.6872, 0.6406], ["O", 0.0536, 0.5045, 0.6388], ["O", 0.5385, 0.7189, 0.6948], ["O", 0.2919, 0.6775, 0.7995], ["O", 0.328, 0.1475, 0.6419], ["Al", 0.2723, 0.8364, 0.8794], ["O", 0.9325, 0.7728, 0.8547], ["O", 0.348, 0.6227, 0.6448], ["O", 0.5677, 0.9681, 0.7326], ["O", 0.8519, 0.0081, 0.8541], ["O", 0.7745, 0.2892, 0.8541], ["O", 0.5751, 0.9268, 0.8166], ["Al", 0.3396, 0.0005, 0.6578], ["O", 0.2195, 0.7666, 0.9131], ["Al", 0.2819, 0.7841, 0.9474], ["Al", 0.963, 0.0805, 0.8216], ["O", 0.7864, 0.3912, 0.7505], ["O", 0.1798, 0.8333, 0.6476], ["O", 0.3062, 0.6471, 0.9625], ["Al", 0.6733, 0.698, 0.7127], ["O", 0.5043, 0.183, 0.8854], ["La", 0.4069, 0.664, 0.7607], ["O", 0.1323, 0.2209, 0.803], ["O", 0.0361, 0.8796, 0.757], ["O", 0.1859, 0.7382, 0.8484], ["Al", 0.4715, 0.5774, 0.6681], ["Al", 0.2212, 0.6138, 0.8326], ["O", 0.8297, 0.7872, 0.6912], ["Al", 0.3376, 0.1692, 0.8803], ["La", 0.9186, 0.569, 0.8643], ["Al", 0.7583, 0.5442, 0.6657], ["O", 0.5604, 0.5656, 0.7393], ["O", 0.4397, 0.8527, 0.8785], ["Al", 0.1206, 0.796, 0.7425], ["O", 0.0887, 0.0448, 0.8396], ["Al", 0.8278, 0.8411, 0.6563], ["O", 0.3014, 0.8841, 0.7514], ["O", 0.8445, 0.6875, 0.9621], ["Al", 0.4334, 0.0103, 0.7282], ["La", 0.0248, 0.0007, 0.7131], ["O", 0.9109, 0.5447, 0.6798], ["Al", 0.8768, 0.5343, 0.7748], ["La", 0.5783, 0.3121, 0.8321], ["La", 0.7338, 0.0405, 0.7726], ["La", 0.6581, 0.0333, 0.859], ["Al", 0.6155, 0.5549, 0.7741], ["O", 0.2949, 0.1392, 0.9653], ["O", 0.3982, 0.9915, 0.6917], ["O", 0.211, 0.3482, 0.9581], ["La", 0.6836, 0.6707, 0.9247], ["O", 0.085, 0.2522, 0.8789], ["O", 0.0378, 0.6242, 0.7562], ["O", 0.9668, 0.0042, 0.6424], ["O", 0.4461, 0.4403, 0.6407], ["La", 0.3723, 0.9334, 0.8017], ["O", 0.8662, 0.9319, 0.7978], ["Al", 0.6133, 0.2741, 0.7626], ["O", 0.1761, 0.6123, 0.6917], ["O", 0.8752, 0.177, 0.8131], ["La", 0.0112, 0.4251, 0.7284], ["O", 0.0348, 0.4646, 0.8961], ["O", 0.2242, 0.1749, 0.6885], ["O", 0.2903, 0.2038, 0.9138], ["O", 0.5038, 0.5351, 0.9614], ["O", 0.8013, 0.6457, 0.7792], ["O", 0.3468, 0.1155, 0.8094], ["O", 0.5513, 0.64, 0.7947], ["O", 0.8672, 0.4577, 0.8078], ["La", 0.3769, 0.3238, 0.7242], ["O", 0.858, 0.0514, 0.6865], ["Al", 0.0584, 0.9296, 0.8684], ["O", 0.9559, 0.2177, 0.7531], ["Al", 0.895, 0.3331, 0.8251], ["O", 0.6161, 0.5402, 0.6843], ["O", 0.715, 0.8649, 0.9575], ["O", 0.6556, 0.3133, 0.9581], ["O", 0.6695, 0.822, 0.6425], ["O", 0.6906, 0.526, 0.8496], ["Al", 0.9504, 0.0871, 0.886], ["Al", 0.8428, 0.0349, 0.9457], ["Al", 0.1879, 0.1807, 0.9443], ["O", 0.4305, 0.9417, 0.9604], ["O", 0.2379, 0.9784, 0.8754], ["O", 0.8279, 0.0885, 0.9105], ["O", 0.3005, 0.5683, 0.8615], ["O", 0.978, 0.5107, 0.9604], ["O", 0.8693, 0.5904, 0.9136], ["Al", 0.2901, 0.2859, 0.6583], ["O", 0.0039, 0.3411, 0.6805], ["O", 0.1838, 0.1728, 0.7465], ["La", 0.7145, 0.7381, 0.8363], ["O", 0.3082, 0.4411, 0.6832], ["Al", 0.1885, 0.4981, 0.666], ["Al", 0.9711, 0.6575, 0.9454], ["Al", 0.1303, 0.4208, 0.8729], ["O", 0.5624, 0.3821, 0.781], ["O", 0.8439, 0.2092, 0.6404], ["O", 0.9977, 0.9707, 0.8994], ["O", 0.0668, 0.4475, 0.8382]]}, "definitions": "The barrier for holes is the channel's valence edge less the insulator's, and that for electrons is the insulator's conduction edge less the channel's. By our own rule, the glass's valence edge passes over one filled level for every 20 anions, which in oxides usually puts it 0.2 to 0.7 eV under the highest, and with nitrogen can put it further. Its conduction edge passes over up to as many empty levels that are spread over fewer than ten atoms.", "run_times": ["r²SCAN and HSE06 on the channel's crystal (4 atoms): 11 s on 16 vCPUs (Intel Xeon).", "melt, quench and vibrations of the glass with PET-MAD, 6 runs (110 atoms): 1,191 to 2,491 s each on 4 vCPUs (AMD EPYC, Intel Xeon).", "r²SCAN relaxation of the glass in the DFT code, 6 runs (110 atoms): 117 to 290 s each on 16 vCPUs (AMD EPYC).", "levels of the glass in the DFT code, once with HSE06 and twice with dielectric-dependent PBE0, 6 runs (110 atoms): 220 to 383 s each on 16 vCPUs (AMD EPYC, Intel Xeon).", "melt and quench of the insulator on the channel with PET-MAD, 10 runs (292 atoms): 901 to 1,461 s each on 16 vCPUs (AMD EPYC, Intel Xeon).", "r²SCAN relaxation of the stack in the DFT code, 10 runs (382 atoms): 425 to 1,135 s each on 16 vCPUs (AMD EPYC, Intel Xeon)."]}